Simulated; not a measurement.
{"formula": "EuAsO2Cl", "space_group": "P2_1/m", "property": "magnetic ground state among collinear orders", "method": {"name": "r²SCAN", "program": "dft", "known_error": "On compounds whose moments are Eu's in our tests, it told rightly whether a magnet has a net moment or is an antiferromagnet in 40 of 65, gave a net moment to 25 of the 51 antiferromagnets, and gave moments to all 6 that have no magnetic order. Its competing phases and elements may have used any of our builds. Put on one zero, their energies agreed within 0.13 meV per atom in nine of ten, but about one magnetic run in fifty ended in another state."}, "notes": ["The moments are spins alone, and a site's is that within a sphere whose radius is about 0.4 of its atom's shortest bond.", "r²SCAN can make the volume of a compound of divalent Eu 5% too small.", "r²SCAN puts europium's filled 4f states too high, so the real gap may be much wider than r²SCAN's."], "caution": "Some of these results are doubtful; see the notes after them.", "structure": {"cell": {"a": 6.837, "b": 4.14, "c": 7.169, "beta": 103.56}, "sites": [["Eu", "2e", 0.201, 0.25, 0.4241], ["As", "2e", 0.1324, 0.25, 0.9159], ["O", "2e", 0.9476, 0.25, 0.0654], ["O", "2e", 0.9912, 0.25, 0.6775], ["Cl", "2e", 0.5806, 0.25, 0.3151]], "relaxed_in": "r²SCAN", "starting_structure": "a calculated one from the Open Quantum Materials Database"}, "values": {"magnetic_order": "ferromagnetic", "kind_of_order_is_decided_in_this_method": false, "net_moment_μB_per_formula_unit": 7.0, "magnetisation_T": 0.83, "site_moments_μB": {"Eu": 6.72}, "list_of_orders": [{"order": "parallel spins", "energy_meV_per_magnetic_atom": 0}, {"order": "spins opposed in none of the Eu–Eu pairs at 3.80 Å, none at 4.48 Å and all at 6.40 Å", "energy_meV_per_magnetic_atom": 0.8}, {"order": "spins opposed in none of the Eu–Eu pairs at 3.80 Å, all at 4.48 Å and none at 6.40 Å", "energy_meV_per_magnetic_atom": 1.6}, {"order": "spins opposed in none of the Eu–Eu pairs at 3.80 Å, all at 4.48 Å and all at 6.40 Å", "energy_meV_per_magnetic_atom": 2.1}, {"order": "spins opposed in all of the Eu–Eu pairs at 3.80 Å, none at 4.48 Å and none at 6.40 Å", "energy_meV_per_magnetic_atom": 4.1}]}, "ground_state": {"method": "r²SCAN", "program": "dft", "energy_above_hull_meV_per_atom": 104}, "notes_on_the_results": {"notes": ["By their coarse meshes of k-points, the list's energies can be several meV off.", "The magnetic order is undecided, since the lowest states are too close to rank with confidence. One of them has opposed spins and no net moment, and the values are for another.", "This is the lowest state found from 13 collinear starts. The list's distances and energies, per Eu, are from rougher runs with fewer k-points, on the structure relaxed from parallel spins. With the full k-points, and relaxed only where that promised a gain, the best other state lies 0.8 meV per Eu higher. The list leaves out further states, from +3.4 up."]}}